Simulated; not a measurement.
{"series": "NiCpN* → Ni(Cp)* + N* (Cp is cyclopentadienyl, C5H5), on the clean faces of conductors", "what_changes": "the face", "about": "These values are gathered from the members' own records, and the series may have further members that aren't given here. A pair of members is compared in the methods that have both. The methods disagree on it if two put it in opposite orders, each by more than any stated margin, and it's otherwise too close to tell if one is within that margin. Signs are counted likewise. A percentage is null where the mean size is within the margin. Agreement between methods doesn't show that they're right.", "quantities": [{"quantity": "the reaction's energy, in eV", "methods_and_checks": ["Plane-wave PAW DFT. rev-vdW-DF2 made the structures and vibrations, from starts that learned potentials proposed, and r²SCAN+rVV10, optB88-vdW and RPBE are single points on those structures. optB88-vdW is close kin to rev-vdW-DF2, so their agreement shows little, and RPBE has no dispersion, so it binds large fragments too weakly. A star marks what is adsorbed. Each fragment is alone in its cell on a clean face, where a film that grows is crowded and rough. Energies are electronic, with no zero-point energy unless they say so. Against 9 binding energies of H, O and small molecules on Ru, Rh and Ir, derived from measurements, the mean absolute error was 0.33 eV (29% of the mean size) in rev-vdW-DF2, 0.49 (43%) in r²SCAN+rVV10, 0.33 (29%) in optB88-vdW and 0.29 (25%) in RPBE. In rev-vdW-DF2, all of them were too strong. RPBE's error is mostly that of NH₃ and two alkanes, which it binds too weakly or not at all. In rev-vdW-DF2, 7 differences between them of over 0.2 eV (0.61 on average) were 25% off, and 100% had the right sign. So rev-vdW-DF2 missed our pass mark (0.2 eV and 25%, with differences under 50% off and 85% right in sign). Trends between faces are barely tested. No measured case had a halogen, a precursor or a large ligand, or was on Mo or a compound. In all 26 whole reactions that were checked against tabulated enthalpies (of metal halides, carbonyls and RuO₄), all four methods put the way from the gaseous precursor to the film too far uphill, by a mean 1.6 to 1.9 eV a molecule (47% to 57% of the mean size). Their spread doesn't show this error, and how it's shared among the steps is unknown."], "members": [{"member": "NiAl(100)", "rev-vdW-DF2": -1.24, "r²SCAN+rVV10": -1.53, "optB88-vdW": -1.13, "RPBE": -1.53}, {"member": "Ni₂Al₃(10-11)", "rev-vdW-DF2": -1.73, "r²SCAN+rVV10": -2.06, "optB88-vdW": -1.7, "RPBE": -1.88}], "agreement": {"margin": 0.05, "all methods but RPBE": {"on_each_member's_sign": {"agree": 2, "disagree": 0}, "on_each_pair's_order": {"agree": 1, "disagree": 0}}, "all methods": {"on_each_member's_sign": {"agree": 2, "disagree": 0}, "on_each_pair's_order": {"agree": 1, "disagree": 0}}, "r²SCAN+rVV10 against rev-vdW-DF2": {"on_each_member's_sign": {"agree": 2, "disagree": 0}, "on_each_pair's_order": {"agree": 1, "disagree": 0}, "mean_difference": -0.31, "mean_absolute_difference_as_percent_of_the_mean_size": 20.9, "mean_absolute_difference_in_changes_between_members_as_percent_of_their_mean_size": 8.2}, "optB88-vdW against rev-vdW-DF2": {"on_each_member's_sign": {"agree": 2, "disagree": 0}, "on_each_pair's_order": {"agree": 1, "disagree": 0}, "mean_difference": 0.07, "mean_absolute_difference_as_percent_of_the_mean_size": 4.7, "mean_absolute_difference_in_changes_between_members_as_percent_of_their_mean_size": 16.3}, "RPBE against rev-vdW-DF2": {"on_each_member's_sign": {"agree": 2, "disagree": 0}, "on_each_pair's_order": {"agree": 1, "disagree": 0}, "mean_difference": -0.22, "mean_absolute_difference_as_percent_of_the_mean_size": 14.8, "mean_absolute_difference_in_changes_between_members_as_percent_of_their_mean_size": 28.6}}}, {"quantity": "the barrier, as the rise from the reactants to the highest of them, the top and the products, in eV", "methods_and_checks": ["Plane-wave PAW DFT. rev-vdW-DF2 made the structures and vibrations, from starts that learned potentials proposed, and r²SCAN+rVV10, optB88-vdW and RPBE are single points on those structures. optB88-vdW is close kin to rev-vdW-DF2, so their agreement shows little, and RPBE has no dispersion, so it binds large fragments too weakly. A star marks what is adsorbed. Each fragment is alone in its cell on a clean face, where a film that grows is crowded and rough. Energies are electronic, with no zero-point energy unless they say so. Against 15 barriers of small molecules on Ru, Rh, Ir and NiAl, derived from measurements (three are those of functionals that match molecular beams, one of them RPBE), the mean absolute error was 0.41 eV (46% of the mean size) in rev-vdW-DF2, 0.50 (55%) in r²SCAN+rVV10, 0.35 (39%) in optB88-vdW and 0.16 (18%) in RPBE. On average rev-vdW-DF2 put the 7 from the gas 0.56 eV (77%) too low, the 5 splittings on the surface 0.29 eV (31%) too low and the 3 recombinations 0.28 eV (22%) too high. In rev-vdW-DF2, 29 differences between them of over 0.2 eV (0.87 on average) were 58% off, and 86% had the right sign. So rev-vdW-DF2 missed our pass mark (0.2 eV and 25%, with differences under 50% off and 85% right in sign). RPBE met it. Trends between faces are barely tested. No measured case had a halogen, a precursor or a large ligand, or was on Mo or a silicide. In all 26 whole reactions that were checked against tabulated enthalpies (of metal halides, carbonyls and RuO₄), all four methods put the way from the gaseous precursor to the film too far uphill, by a mean 1.6 to 1.9 eV a molecule (47% to 57% of the mean size). Their spread doesn't show this error, and how it's shared among the steps is unknown."], "members": [{"member": "NiAl(100)", "rev-vdW-DF2": 0.45, "r²SCAN+rVV10": 0.48, "optB88-vdW": 0.46, "RPBE": 0.44}, {"member": "Ni₂Al₃(10-11)", "rev-vdW-DF2": 0.46, "r²SCAN+rVV10": 0.47, "optB88-vdW": 0.44, "RPBE": 0.33}], "agreement": {"margin": 0.05, "all methods but RPBE": {"on_each_member's_sign": {"agree": 2, "disagree": 0}, "on_each_pair's_order": {"agree": 0, "disagree": 0, "too_close_to_tell": 1}}, "all methods": {"on_each_member's_sign": {"agree": 2, "disagree": 0}, "on_each_pair's_order": {"agree": 0, "disagree": 0, "too_close_to_tell": 1}}, "r²SCAN+rVV10 against rev-vdW-DF2": {"on_each_member's_sign": {"agree": 2, "disagree": 0}, "on_each_pair's_order": {"agree": 0, "disagree": 0, "too_close_to_tell": 1}, "mean_difference": 0.02, "mean_absolute_difference_as_percent_of_the_mean_size": 4.4, "mean_absolute_difference_in_changes_between_members_as_percent_of_their_mean_size": null}, "optB88-vdW against rev-vdW-DF2": {"on_each_member's_sign": {"agree": 2, "disagree": 0}, "on_each_pair's_order": {"agree": 0, "disagree": 0, "too_close_to_tell": 1}, "mean_difference": -0.005, "mean_absolute_difference_as_percent_of_the_mean_size": 3.3, "mean_absolute_difference_in_changes_between_members_as_percent_of_their_mean_size": null}, "RPBE against rev-vdW-DF2": {"on_each_member's_sign": {"agree": 2, "disagree": 0}, "on_each_pair's_order": {"agree": 0, "disagree": 0, "too_close_to_tell": 1}, "mean_difference": -0.07, "mean_absolute_difference_as_percent_of_the_mean_size": 15.4, "mean_absolute_difference_in_changes_between_members_as_percent_of_their_mean_size": null}}}]}